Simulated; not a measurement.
{"formula": "BaAu2Al3", "space_group": "Cmcm", "property": "electric field gradients and quadrupole couplings", "method": {"name": "r²SCAN", "program": "dft", "known_error": "These runs use's own PAW data, which differ from the ground state's."}, "notes": ["The gradients are for atoms at rest. Vzz is the tensor's principal value of largest size. A coupling is the size of eQVzz/h, for the isotope's tabulated quadrupole moment Q (Stone, IAEA, INDC(NDS)-0833, 2021). A site's number counts its element's sites in the structure's order.", "Spin–orbit coupling is left out, which can move the gradients at and beside Au. In our tests it moved some heavy elements' by next to nothing, and Bi's in Bi₂Se₃ by over half."], "caution": "Some of these results are doubtful; see the notes after them.", "structure": {"cell": {"a": 10.957, "b": 8.372, "c": 5.621}, "sites": [["Ba", "4c", 0, 0.1569, 0.25], ["Au", "8e", 0.2982, 0, 0], ["Al", "4c", 0, 0.5807, 0.25], ["Al", "8g", 0.1933, 0.7758, 0.25]], "relaxed_in": "r²SCAN", "starting_structure": "a calculated one from the Alexandria database"}, "values": {"sites": {"Ba": {"Vzz_1e21_V_per_m2": -7.64, "asymmetry": 0.0, "isotope": "137Ba", "quadrupole_coupling_size_MHz": 43.6, "highest_NQR_line_MHz": 21.8}, "Au": {"Vzz_1e21_V_per_m2": -6.19, "asymmetry": 0.4, "Vzz_axis": "at 34° to its shortest bond (to Al)", "isotope": "197Au", "quadrupole_coupling_size_MHz": 81.9, "highest_NQR_line_MHz": 42.0}, "Al1": {"Vzz_1e21_V_per_m2": -1.29, "asymmetry": 0.03, "isotope": "27Al", "quadrupole_coupling_size_MHz": 4.57, "highest_NQR_line_MHz": 1.37}, "Al2": {"Vzz_1e21_V_per_m2": -2.19, "asymmetry": 0.87, "isotope": "27Al", "quadrupole_coupling_size_MHz": 7.75, "highest_NQR_line_MHz": 2.09}}}, "ground_state": {"method": "r²SCAN", "program": "dft", "energy_above_hull_meV_per_atom": 86, "magnetic_order": "none"}, "notes_on_the_results": {"notes": ["At Au, a coarser mesh of k-points changes the gradient by 7%.", "By Löwdin's projections in the DFT code, Au's d orbitals hold 9.57 electrons, and dxy + dx²−y² − (dxz + dyz)/2 − dz² is +0.01, with z along the axis of Vzz. These counts move charge from anions to cations, so they compare only between sites with like neighbours, and to about 0.03 electron. A positive imbalance makes Vzz more positive, but uneven p orbitals, which aren't counted, often outweigh it.", "The gradient at Au is less sure than the known error says. Those of linear gold(I) were 11 to 38% too small, and those of square-planar gold(III) up to 1.9 mm/s off, most of all where the measured one is near zero.", "At Ba, Al1 and Al2, a coarser mesh of k-points may change the gradient by up to a quarter, or by 0.04 × 10²¹ V/m² where it is small.", "Where the asymmetry is near 1, Vzz's sign and axis say little."]}, "run_times": {"this_property": ["r²SCAN single point with electric field gradients (12 atoms, 720 k-points): 86 s on 4 vCPUs (Intel Xeon).", "r²SCAN single point with electric field gradients on a coarser k-mesh as a check (12 atoms, 360 k-points): 44 s on 4 vCPUs (Intel Xeon).", "r²SCAN single point (12 atoms, 360 k-points): 12 s on 16 vCPUs (Intel Xeon).", "Together these used 12 vCPU-minutes."]}}